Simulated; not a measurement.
{"material": "amorphous Si₀.₈Hf₀.₂O₂ on SiGe", "family": "amorphous insulators on silicon, germanium and other cubic channels", "design": {"channel": "SiGe", "host": "Si", "guest": "Hf", "share": 0.2, "nitrogen": 0}, "what": "band alignment of amorphous Si₀.₈Hf₀.₂O₂ and SiGe(001), as the mean of 10 stacks", "method": "A stack is periodic, with two abrupt interfaces on SiGe(001), and has no native oxide, interlayer, hydrogen or fixed charge. The insulator has just enough extra anions to take the electrons of the faces' cut bonds. The channel is an unstrained, ordered cell of eight atoms, and not a random alloy. The insulator was melted and quenched between the faces by the learned potential PET-MAD, with every mass set to 25 u, under restraints that keep the channel whole, its back bonds free of anions, the anions apart and the film unpolarised. Then r²SCAN relaxed it for up to about eight steps at one k-point, with the channel's inner planes held, and lined up the two sides by the potentials at their atoms. The insulator's edges are medians over 6 cells of the glass alone, which PET-MAD quenched and r²SCAN relaxed. They are from PBE0 with 1/ε∞ of exact exchange, in one snapshot of PET-MAD's zero-point and 300 K vibrations. The channel's edges are HSE06's at r²SCAN's lattice, with the valence edge raised as spin–orbit coupling raises r²SCAN's. The code is our DFT code, but for the channel's lattice and spin–orbit shift and the glass's ε∞, which are VASP's. The optical permittivity is from r²SCAN in VASP.", "check_against_measurements": {"summary": "This method failed its check, against internal photoemission from one group on 12 channels and photoemission from seven groups on silicon. Between channels, a change in the insulator's conduction edge over the channel's valence edge was 0.68 eV off (root mean square), where 0.5 was allowed and predicting no change gives 0.70. A change of insulator was 0.69 eV off for electrons, against 0.64, and 0.87 for holes, against 0.92. Without silica, both were about twice as far off as predicting no change. Against internal photoemission, the conduction edges of insulators other than silica lay 0.5 eV too low on silicon, on average, and 0.5 eV too high on germanium. Barriers for holes were 0.7 eV too high on average, and Al₂O₃'s and HfO₂'s on silicon 0.9 to 2.3 eV too high. Nine of the alloy channels weren't compared, SiGe among them. The channel's gap, which the barrier for electrons subtracts, is unchecked, as are the density, the permittivity and the bonds.", "properties": {}}, "caveats": ["The potential feels no long-range field, and it sets where the ions near the interface end up, and so the interface's dipole. Melting eight pairs again in r²SCAN moved their mean barriers by up to 0.7 eV, and the standard errors leave that out.", "A stack has a gap if r²SCAN gives it over 0.3 eV at its one k-point. The others are averaged in, and the mean is unsound if they are the majority.", "By our own rule, a cell is partly crystallised if its cations' strongest Bragg peak is over half a perfect crystal's. Glassy ones have 0.15 to 0.4 of it, and some lie between.", "The hybrid's gaps of these glasses can miss those of real films by about 2 eV either way. Silica's is 9.9 eV against a measured 8.9 (Afanas'ev and Stesmans, 2000)."], "percent_of_stacks_with_a_gap": 90.0, "channel_gap_ev": 0.881, "values": {"electron_barrier_ev": 3.393, "hole_barrier_ev": 4.682, "insulator_gap_ev": 8.956, "density_g_cm3": 3.265, "optical_permittivity": 2.344}, "standard_errors_of_sampling": {"electron_barrier_ev": 0.42, "hole_barrier_ev": 0.368, "insulator_gap_ev": 0.178, "density_g_cm3": 0.031, "optical_permittivity": 0.02}, "standard_deviation_between_stacks_ev": 1.155, "with_the_glass_edges_from": {"r2scan": {"electron_barrier_ev": 2.417, "hole_barrier_ev": 2.466}, "hse06": {"electron_barrier_ev": 2.68, "hole_barrier_ev": 3.288}, "dielectric_dependent_pbe0_at_rest": {"electron_barrier_ev": 3.491, "hole_barrier_ev": 4.872}}, "partly_crystallised_but_counted_with_the_rest": {"stacks": "0 of 10", "cells_of_the_glass": "0 of 6"}, "definitions": "The barrier for holes is the channel's valence edge less the insulator's, and that for electrons is the insulator's conduction edge less the channel's. By our own rule, the glass's valence edge passes over one filled level for every 20 anions, which in oxides usually puts it 0.2 to 0.7 eV under the highest, and with nitrogen can put it further. Its conduction edge passes over up to as many empty levels that are spread over fewer than ten atoms.", "run_times": ["r²SCAN and HSE06 on the channel's crystal in our DFT code (8 atoms): 40 s on 16 vCPUs (AMD EPYC).", "melt, quench and vibrations of the glass with PET-MAD, 6 runs (105 atoms): 878 to 936 s each on 4 vCPUs (Intel Xeon).", "r²SCAN relaxation of the glass in our DFT code, 6 runs (105 atoms): 92 to 231 s each on 16 vCPUs (AMD EPYC, Intel Xeon).", "levels of the glass in our DFT code, once with HSE06 and twice with dielectric-dependent PBE0, 6 runs (105 atoms): 227 to 608 s each on 16 vCPUs (AMD EPYC, Intel Xeon).", "melt and quench of the insulator on the channel with PET-MAD, 10 runs (239 atoms): 597 to 1,427 s each on 16 vCPUs (AMD EPYC, Intel Xeon).", "r²SCAN relaxation of the stack in our DFT code, 10 runs (239 atoms): 244 to 1,088 s each on 16 vCPUs (AMD EPYC, Intel Xeon)."]}